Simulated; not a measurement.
{"series": "The ions of Pd(NH2)X, in the gas", "what_changes": "the ligand X", "about": "These values are gathered from the members' own records, and the series may have further members that aren't given here. A pair of members is compared in the methods that have both. The methods disagree on it if two put it in opposite orders, each by more than any stated margin, and it's otherwise too close to tell if one is within that margin. Signs are counted likewise. A percentage is null where the mean size is within the margin. Agreement between methods doesn't show that they're right.", "quantities": [{"quantity": "the vertical ionisation energy, in eV", "methods_and_checks": ["Single points in PySCF, in a triple-zeta basis with diffuse functions (quadruple zeta for CCSD(T)), on ωB97X-D3(BJ) structures, with a shared spin–orbit shift and, unless the value is vertical, zero-point energy. A member may never have been made. The check that follows covers only the members that are marked as within it. On 24 measured vertical ionisation energies of transition metals' compounds (d⁰ and d¹⁰ halides and oxides, metallocenes and two carbonyls), ωB97M-V is off by a mean of 0.22 eV (2.3%), which passes the limit of 5% that was set beforehand, as do its trends."], "members": [{"member": "PdCp(NH2) (X = Cp)", "note": "In the reference determinant of CCSD(T), PdCp(NH2)⁺ at the neutral's structure is a mixture of spins (⟨S²⟩ is 1.12, against 0.75 for a pure doublet), which makes CCSD(T) less sure.", "ωB97M-V": 7.58, "PBE0-D3(BJ)": 7.36, "r²SCAN-D4": 7.2, "B2GP-PLYP-D3(BJ)": 7.34, "CCSD(T)": 7.6}, {"member": "Pd(allyl)(NH2) (X = allyl, allyl)", "ωB97M-V": 7.88, "PBE0-D3(BJ)": 7.83, "r²SCAN-D4": 7.85, "B2GP-PLYP-D3(BJ)": 8.04, "CCSD(T)": 7.99}, {"member": "Pd(NH2)(acac) (X = acac, acetylacetonato)", "note": "In the reference determinant of B2GP-PLYP-D3(BJ), Pd(NH2)(acac)⁺ at the neutral's structure is a mixture of spins (⟨S²⟩ is 0.97, against 0.75 for a pure doublet), which makes B2GP-PLYP-D3(BJ) less sure.", "ωB97M-V": 8.33, "PBE0-D3(BJ)": 8.05, "r²SCAN-D4": 7.84, "B2GP-PLYP-D3(BJ)": 8.43}, {"member": "Pd(NH2)(hfac) (X = hfac, hexafluoroacetylacetonato)", "note": "In the reference determinant of B2GP-PLYP-D3(BJ), Pd(NH2)(hfac)⁺ at the neutral's structure is a mixture of spins (⟨S²⟩ is 1.02, against 0.75 for a pure doublet), which makes B2GP-PLYP-D3(BJ) less sure.", "ωB97M-V": 9.24, "PBE0-D3(BJ)": 8.99, "r²SCAN-D4": 8.77, "B2GP-PLYP-D3(BJ)": 9.43}], "agreement": {"margin": 0.05, "all methods": {"on_each_member's_sign": {"agree": 4, "disagree": 0}, "on_each_pair's_order": {"agree": 5, "disagree": 0, "too_close_to_tell": 1}}, "PBE0-D3(BJ) against ωB97M-V": {"on_each_member's_sign": {"agree": 4, "disagree": 0}, "on_each_pair's_order": {"agree": 6, "disagree": 0}, "mean_difference": -0.2, "mean_absolute_difference_as_percent_of_the_mean_size": 2.4, "mean_absolute_difference_in_changes_between_members_as_percent_of_their_mean_size": 13.3}, "r²SCAN-D4 against ωB97M-V": {"on_each_member's_sign": {"agree": 4, "disagree": 0}, "on_each_pair's_order": {"agree": 5, "disagree": 0, "too_close_to_tell": 1}, "mean_difference": -0.343, "mean_absolute_difference_as_percent_of_the_mean_size": 4.1, "mean_absolute_difference_in_changes_between_members_as_percent_of_their_mean_size": 27.1}, "B2GP-PLYP-D3(BJ) against ωB97M-V": {"on_each_member's_sign": {"agree": 4, "disagree": 0}, "on_each_pair's_order": {"agree": 6, "disagree": 0}, "mean_difference": 0.0525, "mean_absolute_difference_as_percent_of_the_mean_size": 2.1, "mean_absolute_difference_in_changes_between_members_as_percent_of_their_mean_size": 24.9}, "CCSD(T) against ωB97M-V": {"on_each_member's_sign": {"agree": 2, "disagree": 0}, "on_each_pair's_order": {"agree": 1, "disagree": 0}, "mean_difference": 0.065, "mean_absolute_difference_as_percent_of_the_mean_size": 0.8, "mean_absolute_difference_in_changes_between_members_as_percent_of_their_mean_size": 30.0}}}, {"quantity": "the adiabatic ionisation energy, in eV", "methods_and_checks": ["Single points in PySCF, in a triple-zeta basis with diffuse functions (quadruple zeta for CCSD(T)), on ωB97X-D3(BJ) structures, with a shared spin–orbit shift and, unless the value is vertical, zero-point energy. A member may never have been made. Each ion has the lowest form that any start reached. Other isomers weren't searched for, and may lie lower. The check that follows covers only the members that are marked as within it. On 23 measured adiabatic ionisation energies of transition metals' compounds (small oxides, carbonyls, Cp compounds and three monofluorides), ωB97M-V is off by a mean of 0.22 eV (2.9%), which passes the limit of 5% that was set beforehand, as do its trends."], "members": [{"member": "PdCp(NH2) (X = Cp)", "note": "In the reference determinant of CCSD(T), PdCp(NH2)⁺ is a mixture of spins (⟨S²⟩ is 0.94, against 0.75 for a pure doublet), which makes CCSD(T) and B2GP-PLYP-D3(BJ) less sure.", "ωB97M-V": 7.14, "PBE0-D3(BJ)": 6.99, "r²SCAN-D4": 6.93, "B2GP-PLYP-D3(BJ)": 7.23, "CCSD(T)": 7.2}, {"member": "Pd(allyl)(NH2) (X = allyl, allyl)", "ωB97M-V": 7.34, "PBE0-D3(BJ)": 7.34, "r²SCAN-D4": 7.39, "B2GP-PLYP-D3(BJ)": 7.5, "CCSD(T)": 7.53}, {"member": "Pd(NH2)(acac) (X = acac, acetylacetonato)", "ωB97M-V": 7.54, "PBE0-D3(BJ)": 7.32, "r²SCAN-D4": 7.16, "B2GP-PLYP-D3(BJ)": 7.55}, {"member": "Pd(NH2)(hfac) (X = hfac, hexafluoroacetylacetonato)", "ωB97M-V": 8.42, "PBE0-D3(BJ)": 8.21, "r²SCAN-D4": 8.06, "B2GP-PLYP-D3(BJ)": 8.49}], "agreement": {"margin": 0.05, "all methods": {"on_each_member's_sign": {"agree": 4, "disagree": 0}, "on_each_pair's_order": {"agree": 5, "disagree": 1}}, "PBE0-D3(BJ) against ωB97M-V": {"on_each_member's_sign": {"agree": 4, "disagree": 0}, "on_each_pair's_order": {"agree": 5, "disagree": 0, "too_close_to_tell": 1}, "mean_difference": -0.145, "mean_absolute_difference_as_percent_of_the_mean_size": 1.9, "mean_absolute_difference_in_changes_between_members_as_percent_of_their_mean_size": 17.8}, "r²SCAN-D4 against ωB97M-V": {"on_each_member's_sign": {"agree": 4, "disagree": 0}, "on_each_pair's_order": {"agree": 5, "disagree": 1}, "mean_difference": -0.225, "mean_absolute_difference_as_percent_of_the_mean_size": 3.3, "mean_absolute_difference_in_changes_between_members_as_percent_of_their_mean_size": 35.6}, "B2GP-PLYP-D3(BJ) against ωB97M-V": {"on_each_member's_sign": {"agree": 4, "disagree": 0}, "on_each_pair's_order": {"agree": 5, "disagree": 0, "too_close_to_tell": 1}, "mean_difference": 0.0825, "mean_absolute_difference_as_percent_of_the_mean_size": 1.1, "mean_absolute_difference_in_changes_between_members_as_percent_of_their_mean_size": 11.6}, "CCSD(T) against ωB97M-V": {"on_each_member's_sign": {"agree": 2, "disagree": 0}, "on_each_pair's_order": {"agree": 1, "disagree": 0}, "mean_difference": 0.125, "mean_absolute_difference_as_percent_of_the_mean_size": 1.7, "mean_absolute_difference_in_changes_between_members_as_percent_of_their_mean_size": 65.0}}}, {"quantity": "the adiabatic electron affinity, in eV", "methods_and_checks": ["Single points in PySCF, in a triple-zeta basis with diffuse functions (quadruple zeta for CCSD(T)), on ωB97X-D3(BJ) structures, with a shared spin–orbit shift and, unless the value is vertical, zero-point energy. A member may never have been made. Each ion has the lowest form that any start reached. Other isomers weren't searched for, and may lie lower. The check that follows covers only the members that are marked as within it. On 36 measured adiabatic electron affinities of transition metals' compounds (mostly oxides and carbonyls, with only two halides), ωB97M-V is off by a mean of 0.20 eV (9.8%), which passes the limit of 12% that was set beforehand, as do its trends."], "members": [{"member": "PdCp(NH2) (X = Cp)", "note": "PdCp(NH2)⁻ has 1 stretched or broken Pd–C bond (3.04 Å). So this value isn't comparable with an intact ion's.", "ωB97M-V": 1.65, "PBE0-D3(BJ)": 1.57, "r²SCAN-D4": 1.53, "B2GP-PLYP-D3(BJ)": 1.43, "CCSD(T)": 1.49}, {"member": "Pd(allyl)(NH2) (X = allyl, allyl)", "ωB97M-V": 0.74, "PBE0-D3(BJ)": 0.63, "r²SCAN-D4": 0.59, "B2GP-PLYP-D3(BJ)": 0.46, "CCSD(T)": 0.6}, {"member": "Pd(NH2)(acac) (X = acac, acetylacetonato)", "ωB97M-V": 1.62, "PBE0-D3(BJ)": 1.46, "r²SCAN-D4": 1.35, "B2GP-PLYP-D3(BJ)": 1.51}, {"member": "Pd(NH2)(hfac) (X = hfac, hexafluoroacetylacetonato)", "ωB97M-V": 2.5, "PBE0-D3(BJ)": 2.35, "r²SCAN-D4": 2.26, "B2GP-PLYP-D3(BJ)": 2.38}], "agreement": {"margin": 0.05, "all methods": {"on_each_member's_sign": {"agree": 4, "disagree": 0}, "on_each_pair's_order": {"agree": 5, "disagree": 1}}, "PBE0-D3(BJ) against ωB97M-V": {"on_each_member's_sign": {"agree": 4, "disagree": 0}, "on_each_pair's_order": {"agree": 5, "disagree": 0, "too_close_to_tell": 1}, "mean_difference": -0.125, "mean_absolute_difference_as_percent_of_the_mean_size": 7.7, "mean_absolute_difference_in_changes_between_members_as_percent_of_their_mean_size": 5.3}, "r²SCAN-D4 against ωB97M-V": {"on_each_member's_sign": {"agree": 4, "disagree": 0}, "on_each_pair's_order": {"agree": 5, "disagree": 0, "too_close_to_tell": 1}, "mean_difference": -0.195, "mean_absolute_difference_as_percent_of_the_mean_size": 12.0, "mean_absolute_difference_in_changes_between_members_as_percent_of_their_mean_size": 10.2}, "B2GP-PLYP-D3(BJ) against ωB97M-V": {"on_each_member's_sign": {"agree": 4, "disagree": 0}, "on_each_pair's_order": {"agree": 5, "disagree": 0, "too_close_to_tell": 1}, "mean_difference": -0.183, "mean_absolute_difference_as_percent_of_the_mean_size": 11.2, "mean_absolute_difference_in_changes_between_members_as_percent_of_their_mean_size": 11.5}, "CCSD(T) against ωB97M-V": {"on_each_member's_sign": {"agree": 2, "disagree": 0}, "on_each_pair's_order": {"agree": 1, "disagree": 0}, "mean_difference": -0.15, "mean_absolute_difference_as_percent_of_the_mean_size": 12.6, "mean_absolute_difference_in_changes_between_members_as_percent_of_their_mean_size": 2.2}}}, {"quantity": "the peak of the total cross section for ionisation by electrons, in Å²", "methods_and_checks": ["The binary-encounter-Bethe (BEB) model, on PySCF's Hartree–Fock orbitals with its threshold moved to DFT's ionisation energy, or on G₀W₀'s levels from ωB97X-D3(BJ). Both have core potentials beyond Ne. On 1 measured peak cross section of a transition metal's compound, BEB on Hartree–Fock's levels is off by 0.30 Å² (2.0%), but that is too few to judge."], "members": [{"member": "PdCp(NH2) (X = Cp)", "BEB on Hartree–Fock's levels": 18.6, "BEB on G₀W₀'s levels": 22.3}, {"member": "Pd(allyl)(NH2) (X = allyl, allyl)", "BEB on Hartree–Fock's levels": 15.2, "BEB on G₀W₀'s levels": 18.2}, {"member": "Pd(NH2)(acac) (X = acac, acetylacetonato)", "BEB on Hartree–Fock's levels": 21.2, "BEB on G₀W₀'s levels": 25.6}, {"member": "Pd(NH2)(hfac) (X = hfac, hexafluoroacetylacetonato)", "BEB on Hartree–Fock's levels": 21.8, "BEB on G₀W₀'s levels": 26.8}], "agreement": {"BEB on G₀W₀'s levels against BEB on Hartree–Fock's levels": {"on_each_member's_sign": {"agree": 4, "disagree": 0}, "on_each_pair's_order": {"agree": 6, "disagree": 0}, "mean_difference": 4.03, "mean_absolute_difference_as_percent_of_the_mean_size": 21.0, "mean_absolute_difference_in_changes_between_members_as_percent_of_their_mean_size": 29.9}}}, {"quantity": "the mean static electronic polarisability, in Å³", "methods_and_checks": ["ωB97M-V without its VV10 term, in PySCF, with all electrons in x2c-TZVPPall and diffuse functions. The polarisability is the electronic part alone, from the dipole in small static fields. The check that follows covers only the members that are marked as within it. On 16 measured polarisabilities (of hydrides, halides, three metallocenes and OsO4), ωB97M-V is off by a mean of 0.31 Å³ (3.6%), which passes the limit of 6% that was set beforehand, as do its trends."], "members": [{"member": "PdCp(NH2) (X = Cp)", "ωB97M-V": 15.7}, {"member": "Pd(allyl)(NH2) (X = allyl, allyl)", "ωB97M-V": 12.8}, {"member": "Pd(NH2)(acac) (X = acac, acetylacetonato)", "ωB97M-V": 17.9}, {"member": "Pd(NH2)(hfac) (X = hfac, hexafluoroacetylacetonato)", "ωB97M-V": 18.0}]}]}